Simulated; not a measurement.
{"formula": "Ra3CoO5", "space_group": "I4/mcm", "property": "Bader charges", "method": {"name": "r²SCAN+U (U = 2.3 eV on Co), with Bader's analysis of the density", "program": "our DFT code", "known_error": "In our tests on over 100 crystals, our DFT code's and VASP's mean charges of an element differed by 0.01 e in the median, and by about 0.3 e at most, in perchlorates, where our DFT code's match a calculation with all the electrons."}, "notes": ["Sites are numbered by element in the order of the structure's list, and are given only where an element's atoms differ by 0.05 e or more.", "A Bader charge is not an oxidation state: in a salt it's usually smaller, and in an alloy it also counts how the atoms share the space.", "Our own script averages the atoms' charges, and gives any maximum of the density on a bond between two like atoms of a non-metal or metalloid to those atoms.", "The values leave out spin–orbit coupling.", "The remaining notes are on the crystal's structure and ground state.", "One compound that might be among its lowest competing phases, Ra₈Co₇O₂₁ (structure by analogy, space group Fdd2, with 72 atoms in its primitive cell), went uncalculated, so the energy above the hull may be too low.", "Nearly all the compounds of Ra from which the hull is built are copies of like elements' compounds, so a missing competing phase is likelier than usual.", "In our tests on oxides, the gap in r²SCAN with a U missed measured ones by 0.5 eV on average, and was about as often too wide as too narrow.", "With spin–orbit coupling a gap in r²SCAN+U is usually too narrow, so it needn't be nearer the real one than the gap without.", "r²SCAN+U can choose the wrong magnetic order, or give one to a crystal that really has none."], "caution": "The crystal's structure or ground state is in some doubt; see the notes after the results.", "values": {"mean_charges_e": {"Ra": 1.6, "Co": 1.65, "O": -1.29}, "charges_of_unlike_sites_e": {"O1": -1.5, "O2": -1.24}, "mean_basin_volumes_Å3": {"Ra": 26.6, "Co": 8.8, "O": 15.7}}, "structure": {"cell": {"a": 7.521, "c": 11.842}, "sites": [["Ra", "4a", 0, 0, 0.25], ["Ra", "8h", 0.1776, 0.6776, 0], ["Co", "4b", 0, 0.5, 0.25], ["O", "4c", 0, 0, 0], ["O", "16l", 0.1348, 0.6348, 0.3415]], "relaxed_in": "r²SCAN+U (U = 2.3 eV on Co)", "starting_structure": "a guess, made by putting other elements into another crystal's structure, with its cell estimated from like compounds, by learned potentials and a fit to DFT's volumes"}, "ground_state": {"method": "r²SCAN+U", "program": "our DFT code", "energy_above_hull_meV_per_atom": 0, "magnetic_order": "antiferromagnetic"}, "notes_on_the_results": {"notes": ["The remaining notes are on the crystal's structure and ground state.", "The ground state's band edges weren't searched for again with spin–orbit coupling, so its gap with that may be too wide."]}, "run_times": {"this_property": ["Our DFT code, r²SCAN+U single point with Bader charges (36 atoms, 64 k-points, spin-polarised): 89 s on 16 vCPUs (Intel Xeon)."]}}